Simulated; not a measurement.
{"fragment": "cyclo[CH2CH2CH2CH2CH2CH2]", "formula": "C6H12", "face": "Ti₅Si₃(0001)", "about": "Part of a network of reactions for the thermal atomic layer deposition of Ti5Si3 on itself. The slab was cut from the crystal at rev-vdW-DF2's lattice (a = 7.444, c = 5.105 Å), and is 7.7 Å thick, with its lowest 53% of atoms held and Si and Ti outermost. In rev-vdW-DF2 it had the lowest surface energy of 13 endings of 3 low-index faces that aren't polar, each in its smallest cell, at chemical potentials midway between those of the film's equilibria with its two neighbouring solids. It's a magnet in rev-vdW-DF2, with up to 0.3 μB on an atom, and the learned potentials that proposed its structures take no spin. In rev-vdW-DF2's tests of this slab with Cl, CO and an adatom, a finer k-mesh than the energies' moved an energy of adsorption by up to 0.005 eV (0.2%), and more held layers by 0.08 eV (3.8%), where the percentages are of those energies' mean size. The moments lie in the slab's held underside, and the calculated crystal has none. They vary by a few μB a cell with the method and the k-mesh, at little cost in energy. r²SCAN+rVV10 would make the clean slab a stronger magnet, and 10 meV an atom lower than without spin, but that state isn't used.", "method": "Plane-wave PAW DFT. rev-vdW-DF2 made the structures and vibrations, from starts that learned potentials proposed, and r²SCAN+rVV10, optB88-vdW and RPBE are single points on those structures. optB88-vdW is close kin to rev-vdW-DF2, so their agreement shows little, and RPBE has no dispersion, so it binds large fragments too weakly. A star marks what is adsorbed. Each fragment is alone in its cell on a clean face, where a film that grows is crowded and rough. Energies are electronic, with no zero-point energy unless they say so. The slab is Ti54Si36, with its lowest 48 atoms held, in a cell of 1.44 nm² by 27.5 Å, with a dipole correction. Its k-mesh is 2×2 shifted for structures and 3×3 shifted for energies, which are extrapolated from a Gaussian smearing of 0.2 eV. Each energy had a search for lower electronic states. rev-vdW-DF2's also tested for a magnet, and the other methods have spin only where it found one. Free molecules and solids were relaxed in rev-vdW-DF2 too, in cells and meshes of their own, and each method has one cutoff for them and the slab. Atoms count as bonded within 1.22 times the sum of their covalent radii plus 0.1 Å, and hollows of different stacking aren't told apart. Wavenumbers are with the slab held still, so by the reduced mass the stretch of a bond to one of its atoms is too low, by up to about half where that atom is much the lighter.", "search": "The learned potential PET-MAD relaxed 112 starts, which were made by docking it at random sites. It then tried 96 changes to the lowest. Another learned potential relaxed 144 more starts. DFT relaxed 5 of the proposed structures.", "known_errors": ["Against 9 binding energies of H, O and small molecules on Ru, Rh and Ir, derived from measurements, the mean absolute error was 0.33 eV (29% of the mean size) in rev-vdW-DF2, 0.49 (43%) in r²SCAN+rVV10, 0.33 (29%) in optB88-vdW and 0.29 (25%) in RPBE. In rev-vdW-DF2, all of them were too strong. RPBE's error is mostly that of NH₃ and two alkanes, which it binds too weakly or not at all. In rev-vdW-DF2, 7 differences between them of over 0.2 eV (0.61 on average) were 25% off, and 100% had the right sign. So rev-vdW-DF2 missed our pass mark (0.2 eV and 25%, with differences under 50% off and 85% right in sign). Trends between faces are barely tested. No measured case had a halogen, a precursor or a large ligand, or was on Mo or a compound.", "A random 75 early fragments were searched again, about three times as hard and from another seed. In rev-vdW-DF2 that found a state over 0.1 eV lower (3% of a mean formation energy) in 6 of them, by at most 0.8 eV. The larger ones among them had had about 50 to 65 starts on PET-MAD, where later ones have 112."], "adsorption_energy_eV": {"reaction": "cyclo[CH2CH2CH2CH2CH2CH2](g) → cyclo[CH2CH2CH2CH2CH2CH2]*", "rev-vdW-DF2": -0.7, "r²SCAN+rVV10": -0.72, "optB88-vdW": -0.78, "RPBE": 0.27, "range": "1.05 eV, 170% of their mean size (0.08 eV without RPBE)", "signs": "differ, but only by RPBE's"}, "formation_energy_eV": {"reaction": "6 CH4(g) → cyclo[CH2CH2CH2CH2CH2CH2]* + 6 H2(g)", "rev-vdW-DF2": 3.11, "r²SCAN+rVV10": 3.62, "optB88-vdW": 3.05, "RPBE": 4.98, "range": "1.93 eV, 52% of their mean size (0.57 eV without RPBE)", "signs": "agree"}, "desorption": {"about": "Whole, by detailed balance with an ideal gas, assuming that every collision sticks with no barrier, on 15 sites a nm². It may react sooner. The adsorbate's atoms vibrate harmonically on a rigid slab, with imaginary modes and those under 50 cm⁻¹ raised to that, which understates the entropy of what is loosely bound.", "°C": [200, 300, 400], "rev-vdW-DF2_zero_point_change_on_adsorbing_eV": -0.05, "free_energy_of_adsorption_at_10_Pa_eV": {"rev-vdW-DF2": [0.41, 0.64, 0.86], "r²SCAN+rVV10": [0.39, 0.62, 0.84], "optB88-vdW": [0.33, 0.56, 0.78]}, "log10_rate_constant_per_s": {"rev-vdW-DF2": [8.3, 9.5, 10.3], "r²SCAN+rVV10": [8.1, 9.3, 10.2], "optB88-vdW": [7.4, 8.8, 9.7], "range": [0.9, 0.7, 0.6]}, "unbound_at_this_structure_or_too_weakly_bound_for_a_rate_in": ["RPBE"]}, "in_rev-vdW-DF2": {"bonded": "no bond to the slab", "bonds_to_the_slab_Å": "none, and the nearest contact is 2.25 Å", "own_bonds_Å": {"C1–C4": 1.53, "C4–C7": 1.53, "C7–C10": 1.53, "C10–C13": 1.53, "C1–C16": 1.53, "C13–C16": 1.53}, "bader_charge_e": -0.04, "bader_charges_e": {"C1": 0.05, "C4": 0.06, "C7": 0.05, "C10": 0.06, "C13": 0.05, "C16": 0.06}, "work_function_eV": {"clean": 4.54, "with_it": 3.93}, "moment_of_the_cell_μB": {"clean": 2.07, "with_it": 1.65}, "largest_move_of_a_slab_atom_Å": 0.06, "wavenumbers_cm-1": "46 58 66 80 83 103 227 229 362 422 422 498 751 752 793 845 845 866 866 967 1005 1014 1015 1073 1097 1132 1163 1163 1247 1247 1260 1297 1297 1307 1339 1340 1362 1362 1372 1420 1420 1436 2733 2735 2759 2918 2919 2924 2964 2966 2967 2982 2982 2982", "poses_and_their_eV_above_it_on_the_structures_mesh": [["no bond to the slab", 0.0], ["no bond to the slab", 0.09], ["C to 1 Ti", 0.1], ["no bond to the slab", 0.16]], "structure_Å": "C1 0.00 0.00 3.60; H2 0.07 -0.04 4.70; H3 0.89 -0.51 3.20; C4 -0.01 1.46 3.15; H5 0.01 1.47 2.03; H6 0.90 1.99 3.47; C7 -1.27 2.20 3.60; H8 -1.27 2.28 4.70; H9 -1.27 3.23 3.20; C10 -2.53 1.46 3.15; H11 -3.44 1.99 3.47; H12 -2.54 1.47 2.03; C13 -2.54 0.00 3.59; H14 -3.43 -0.51 3.20; H15 -2.61 -0.04 4.70; C16 -1.27 -0.72 3.15; H17 -1.27 -0.74 2.03; H18 -1.27 -1.78 3.47"}, "doubts": ["Some of these results are doubtful; see the notes after them."], "notes_on_the_results": {"doubts": ["It has no spin in r²SCAN+rVV10, which would make the slab a stronger magnet. Its energy includes rev-vdW-DF2's change with spin less the clean slab's, of -0.02 eV.", "It had the program's warning on its electronic state: unconfirmed state."]}, "run_times": ["a search for a fragment's poses with the learned potential PET-MAD (108 atoms): 1,027 s on 16 vCPUs (AMD EPYC).", "relaxations with a learned potential, and not DFT (108 atoms): 20 s on one shared H100.", "rev-vdW-DF2 relaxation of a slab, 6 runs (90 to 108 atoms): 360 to 1,259 s each on 16 vCPUs (AMD EPYC, Intel Xeon).", "rev-vdW-DF2 single point on a slab, with a search for lower electronic states, 4 runs (90 to 108 atoms): 74 to 3,225 s each on 16 vCPUs (AMD EPYC).", "r²SCAN+rVV10 single point on a slab, with a search for lower electronic states, 2 runs (90 to 108 atoms): 168 to 343 s each on 16 vCPUs (AMD EPYC, Intel Xeon).", "optB88-vdW single point on a slab, with a search for lower electronic states (90 atoms): 2,312 s on 16 vCPUs (Intel Xeon).", "RPBE single point on a slab, with a search for lower electronic states (90 atoms): 973 s on 16 vCPUs (AMD EPYC).", "rev-vdW-DF2 single point on a slab, with a search for lower electronic states (108 atoms): 1,739 s on 32 vCPUs (Intel Xeon).", "rev-vdW-DF2 force constants of an adsorbate by finite differences in the DFT code, 3 runs (108 atoms): 1,543 to 1,638 s each on 16 vCPUs (AMD EPYC).", "optB88-vdW single point on a slab, with a search for lower electronic states (108 atoms): 1,594 s on 32 vCPUs (Intel Xeon).", "RPBE single point on a slab, with a search for lower electronic states (108 atoms): 1,587 s on 32 vCPUs (Intel Xeon)."]}